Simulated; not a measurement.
{"formula": "C11H13ON4Cl", "space_group": "P1", "property": "relaxed structure and formation energy", "method": {"name": "r²SCAN+rVV10", "program": "dft", "known_error": "On molecular and organic crystals with hydrogen in our tests, none with a Hubbard U, it put 14 formation energies 0.1 eV per atom below their measured enthalpies, and made volumes 5% too small, on average. Its competing phases and elements may have used any of our builds. Put on one zero, their energies agreed within 0.13 meV per atom in nine of ten, but about one magnetic run in fifty ended in another state."}, "notes": ["The hull is built from a list of measured and predicted phases of these elements, in the same method. Most of those were relaxed by a learned potential and then loosely by DFT, which in a few left the potential's cell as it was.", "The formation energy leaves out zero-point energy, which matters with so much hydrogen, and in our tests those of compounds rich in N–H bonds lay 0.06 to 0.19 eV per atom below their measured enthalpies.", "The cohesive energy is relative to free atoms, and not to free molecules.", "An organic compound can lie far above the hull and still keep, since its bonds change only over high barriers.", "A label such as C1 counts that element's sites, in the structure's order.", "The formation energy is relative to graphite, H₂ molecules, O₂ molecules, N₂ molecules and Cl₂ molecules.", "Our list of phases has no other structure of this formula, so none was compared.", "In a crystal of molecules, the gap in r²SCAN+rVV10 was typically 35 to 45% narrower than by G₀W₀ in our tests."], "values": {"formation_energy_eV_per_atom": -0.087, "energy_above_hull_meV_per_atom": 285, "cohesive_energy_eV_per_atom": 4.7, "band_gap_eV": 3.35, "gap_is_direct": false, "least_direct_gap_eV": 3.39, "density_g_per_cm3": 1.52, "volume_Å3_per_atom": 9.18, "magnetic_order": "none", "dimensions_of_bonding": 0, "is_polar": true, "nearest_neighbours_Å": {"H–O": 1.0, "H–N": 1.02, "C–H": 1.08, "N–N": 1.31, "C–N": 1.36, "C–C": 1.37, "C–Cl": 1.74}, "neighbours": {"C1 and C5": "2 H at 1.09 to 1.10 Å (106 to 107° apart), 1 N at 1.46 Å and 1 C at 1.49 to 1.52 Å (N–C–C 110 to 111°)", "C2, C3, C4 and C6": "1 H at 1.08 Å and 2 C at 1.39 Å (C–C–C 119 to 120°)", "C7 and C10": "2 C at 1.37 to 1.49 Å and 1 N at 1.36 to 1.41 Å", "C8": "2 H at 1.10 Å (108° apart), 1 O at 1.42 Å and 1 C at 1.52 Å (O–C–C 112°)", "C9": "1 H at 1.08 Å, 1 N at 1.36 Å and 1 C at 1.37 Å (N–C–C 105°)", "C11": "2 C at 1.39 Å (121° apart) and 1 Cl at 1.74 Å", "H1, H3, H4, H5, H6, H7, H8, H9, H10, H12 and H13": "1 C at 1.08 to 1.10 Å", "H2": "1 N at 1.02 Å", "H11": "1 O at 1.00 Å, facing 1 N at 1.75 Å (O–H···N 178°)", "O": "1 H at 1.00 Å and 1 C at 1.42 Å", "N1": "1 H at 1.02 Å and 2 C at 1.46 Å (C–N–C 112°)", "N2": "1 N at 1.35 Å and 2 C at 1.36 and 1.41 Å", "N3": "2 N at 1.31 and 1.35 Å (107° apart)", "N4": "1 N at 1.31 Å and 1 C at 1.36 Å (N–N–C 109°)", "Cl": "1 C at 1.74 Å"}, "lowest_mixture_of_other_formulas": [{"formula": "C", "share_of_atoms": 0.35}, {"formula": "NH3", "space_group": "P2_13", "share_of_atoms": 0.267, "formation_energy_eV_per_atom": -0.365, "structure_is_from": "the Materials Project"}, {"formula": "NH4Cl", "space_group": "P-43m", "share_of_atoms": 0.2, "formation_energy_eV_per_atom": -0.706, "structure_is_from": "the Materials Project"}, {"formula": "NH4CH2O2N", "space_group": "Ibam", "share_of_atoms": 0.183, "formation_energy_eV_per_atom": -0.731, "structure_is_from": "the Materials Project"}], "energy_above_that_mixture_meV_per_atom": 285}, "measured": ["Measured at an unlisted temperature: a = 4.494 Å, b = 5.426 Å, c = 12.298 Å, α = 97.73°, β = 94.19° and γ = 92.20° (Zhang et al., Organic & biomolecular chemistry, 2020; COD 7157750). The relaxed volume is 6.9% smaller. In the measured cell, the relaxed fractional coordinates put every atom but H within 0.11 Å of its measured place, and every H within 0.28 Å. A measured place of H is often rough, above all where it was found with X-rays, which hardly see H and put it too near the atom that it is bonded to.", "Measured: volume 9.87 Å³/atom (293 K, diffraction)."], "structure": {"cell": {"a": 4.467, "b": 5.232, "c": 11.937, "alpha": 97.33, "beta": 92.77, "gamma": 94.1}, "sites": [["C", "1a", 0, 0, 0], ["C", "1a", -0.0124, 0.2529, 0.5761], ["C", "1a", 0.1362, 0.8778, 0.458], ["C", "1a", 0.1664, 0.1927, 0.6658], ["C", "1a", 0.2992, 0.8289, 0.143], ["C", "1a", 0.3171, 0.8191, 0.5474], ["C", "1a", 0.3342, -0.0216, 0.6507], ["C", "1a", 0.4352, 0.586, 0.1714], ["C", "1a", 0.6215, 0.0753, 0.838], ["C", "1a", 0.8174, 0.9325, 0.8913], ["C", "1a", 0.9782, 0.0976, 0.4726], ["H", "1a", 0.1226, 0.7547, 0.3776], ["H", "1a", 0.1965, 0.6591, 0.9828], ["H", "1a", 0.1975, 0.1303, 0.9884], ["H", "1a", 0.1711, 0.3162, 0.7459], ["H", "1a", 0.1774, 0.9148, 0.214], ["H", "1a", 0.2574, 0.4457, 0.191], ["H", "1a", 0.4468, 0.6519, 0.5366], ["H", "1a", 0.4789, 0.9741, 0.1287], ["H", "1a", 0.5887, 0.6351, 0.247], ["H", "1a", 0.5563, 0.2683, 0.8605], ["H", "1a", 0.7687, 0.5764, 0.0677], ["H", "1a", 0.8688, 0.1086, 0.0619], ["H", "1a", 0.8573, 0.4196, 0.5884], ["O", "1a", 0.5828, 0.465, 0.0789], ["N", "1a", 0.0902, 0.7667, 0.0437], ["N", "1a", 0.529, 0.9237, 0.7401], ["N", "1a", 0.6603, 0.6985, 0.7326], ["N", "1a", 0.835, 0.7045, 0.824], ["Cl", "1a", 0.7688, 0.1856, 0.3588]], "relaxed_in": "r²SCAN+rVV10", "before_relaxation": {"source": "a measured one from the Crystallography Open Database", "space_group": "P1", "cell": {"a": 4.494, "b": 5.426, "c": 12.298, "alpha": 97.73, "beta": 94.19, "gamma": 92.2}, "sites": [["C", "1a", 0, 0, 0], ["C", "1a", 0.005, 0.2727, 0.5795], ["C", "1a", 0.146, 0.9115, 0.4658], ["C", "1a", 0.1786, 0.2124, 0.6676], ["C", "1a", 0.2973, 0.831, 0.1418], ["C", "1a", 0.3251, 0.8505, 0.5539], ["C", "1a", 0.3424, 0.0024, 0.6543], ["C", "1a", 0.4348, 0.5956, 0.1703], ["C", "1a", 0.6358, 0.0835, 0.8387], ["C", "1a", 0.8185, 0.9402, 0.8934], ["C", "1a", 0.992, 0.1265, 0.4799], ["H", "1a", 0.13, 0.8091, 0.3984], ["H", "1a", 0.1739, 0.6959, 0.9947], ["H", "1a", 0.1782, 0.098, 0.9898], ["H", "1a", 0.1857, 0.312, 0.7356], ["H", "1a", 0.1947, 0.9075, 0.2035], ["H", "1a", 0.2794, 0.4829, 0.1887], ["H", "1a", 0.4337, 0.7076, 0.5456], ["H", "1a", 0.4532, 0.9483, 0.1274], ["H", "1a", 0.5755, 0.6364, 0.2345], ["H", "1a", 0.5899, 0.2468, 0.8621], ["H", "1a", 0.7237, 0.567, 0.0702], ["H", "1a", 0.886, 0.0992, 0.0523], ["H", "1a", 0.8951, 0.4149, 0.5878], ["O", "1a", 0.5834, 0.4764, 0.0825], ["N", "1a", 0.0863, 0.7738, 0.0447], ["N", "1a", 0.5339, 0.9413, 0.7434], ["N", "1a", 0.654, 0.7167, 0.7379], ["N", "1a", 0.8253, 0.7156, 0.8291], ["Cl", "1a", 0.7825, 0.2114, 0.3672]]}}, "notes_on_the_results": {"notes": ["DFT reaches this structure both by itself and after a learned potential has taken the relaxation's first steps. No distortion of lower symmetry was looked for, except any that an order of spins or orbitals brings, so the crystal may be unstable against one.", "Its volume ends 7% smaller than in the measured structure from which it began. The calculation leaves out thermal and zero-point expansion.", "The strongest bonds, judged by their lengths, form separate C₁₁H₁₃ON₄Cl groups, and the shortest contact between those is H–N at 1.75 Å. Between atoms other than H it is O–N at 2.75 Å.", "No moments survive from a start with parallel spins.", "The band gap is indirect, from the zone-boundary point k = (0.5, 0, −0.5) to the zone-boundary point k = (0, 0.5, −0.5). The least direct gap lies at the zone-boundary point k = (0, 0.5, −0.5). Here k is in the reciprocal axes of the conventional cell."]}, "run_times": {"relaxation_and_ground_state": ["The learned potential PET-MAD, first guess at the structure, which DFT may not use (30 atoms): 22 s on 4 vCPUs (AMD EPYC).", "r²SCAN+rVV10 single point, 2 runs (30 atoms, 36 k-points, spin-polarised): 10 to 13 s each on 16 vCPUs (AMD EPYC).", "r²SCAN+rVV10 relaxation, 4 runs (30 atoms): from 17 s (24 k-points, 8 steps) to 30 s (36 k-points, 15 steps) on 16 vCPUs (AMD EPYC), summing to 88 s.", "r²SCAN+rVV10 single point with band energies, 2 runs (30 atoms, 40 k-points): 12 s (bands at 45 k-points) and 20 s (bands at 132 k-points) on 16 vCPUs (AMD EPYC).", "Together these used 40 vCPU-minutes."]}}